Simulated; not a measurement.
{"formula": "LiPbUCl6", "space_group": "P-31c", "property": "magnetic ground state among collinear orders", "method": {"name": "r²SCAN+U (U = 1 eV on uranium)", "program": "dft", "known_error": "On oxides and halides of Ce and uranium we have tested it on only two measured magnets, which are too few to give its error."}, "notes": ["The moments are spins alone, and a site's is that within a sphere whose radius is about 0.4 of its atom's shortest bond.", "The values with spin–orbit coupling rest on a further run, with no atom moved and the spins started along c. All the others leave it out. A small change in an actinide's spin doesn't show that the coupling matters little.", "The moments on uranium are the spins alone, without the orbital moment, which opposes the spin and is usually as large or larger. The real moments on uranium, and their order, may be quite different, or they may vanish.", "In our tests on UO₂, CeO₂ and CeF₃, the gap in r²SCAN+U was about 1 to 3 eV too narrow (against the measured gaps in Chen and Kaltsoyannis, J. Phys. Chem. C 126, 11426, 2022; Lukens et al., Chemical Science, 2023; and Itoh et al., Journal of Luminescence, 2009).", "With spin–orbit coupling a gap in r²SCAN+U is usually too narrow, so it needn't be nearer the real one than the gap without."], "caution": "Some of these results are doubtful; see the notes after them.", "values": {"magnetic_order": "ferromagnetic", "kind_of_order_is_decided_in_this_method": false, "net_moment_μB_per_formula_unit": 3.0, "magnetisation_T": 0.14, "site_moments_μB": {"U": 2.71}, "with_spin_orbit": {"sizes_of_spin_moments_μB": {"U": 2.59}, "net_spin_moment_μB_per_formula_unit": 2.89}, "without_it_on_the_same_k_points": {"sizes_of_spin_moments_μB": {"U": 2.71}, "net_spin_moment_μB_per_formula_unit": 3.0}, "list_of_orders": [{"order": "parallel spins", "energy_meV_per_magnetic_atom": 0}, {"order": "spins opposed in 2/3 of the U–U pairs at 6.85 Å and 2/3 at 7.43 Å", "energy_meV_per_magnetic_atom": 0.1}, {"order": "spins opposed in none of the U–U pairs at 6.85 Å and half at 7.43 Å", "energy_meV_per_magnetic_atom": 0.1}, {"order": "spins opposed in 2/3 of the U–U pairs at 6.85 Å and half at 7.43 Å", "energy_meV_per_magnetic_atom": 0.1}]}, "structure": {"cell": {"a": 6.848, "c": 12.58}, "sites": [["Li", "2c", "1/3", "2/3", 0.25], ["Pb", "2b", 0, 0, 0], ["U", "2d", "2/3", "1/3", 0.25], ["Cl", "12i", 0.0194, 0.3605, 0.1306]], "relaxed_in": "r²SCAN+U (U = 1 eV on uranium)", "starting_structure": "a calculated one from the Alexandria database"}, "ground_state": {"method": "r²SCAN+U", "program": "dft", "energy_above_hull_meV_per_atom": 53}, "notes_on_the_results": {"notes": ["By their coarse meshes of k-points, the list's energies can be several meV off.", "The lowest orders that were compared lie within 1 meV per magnetic atom of each other, so in this method the crystal would order only below about 10 K, if at all, unless other pairs of spins couple more strongly.", "The magnetic order is undecided, since the lowest states are too close to rank with confidence. One of them has opposed spins and no net moment, and the values are for another.", "This is the lowest state found from seven collinear starts. The list's distances and energies, per U, are from rougher runs with fewer k-points, on the structure relaxed from parallel spins. The gap depends on the order: in r²SCAN+U and on the same k-points, another state, with opposed spins and no net moment, has a gap that is 0.12 eV wider. The list leaves out further states, from +0.2 up.", "The electrons with a U may settle in several states, and this is the lowest that a search found in this cell."]}}